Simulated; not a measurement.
{"step": "CCCH2O* + O* → CCCHO* + OH*", "face": "Cu(111)", "about": "Part of a network of reactions for the thermal atomic layer deposition of Cu on itself. The slab was cut from the crystal at rev-vdW-DF2's lattice (a = 3.608 Å), and is 6.2 Å thick, with its lowest 50% of atoms held. In rev-vdW-DF2's tests of this slab with Cl, CO and an adatom, a finer k-mesh than the energies' moved an energy of adsorption by up to 0.02 eV (1.4%), a wider cell (where the site was the same) by 0.03 eV (2.2%), and more held layers by 0.04 eV (3.0%), where the percentages are of those energies' mean size.", "method": "Plane-wave PAW DFT in our DFT code. rev-vdW-DF2 made the structures and vibrations, from starts that learned potentials proposed, and r²SCAN+rVV10, optB88-vdW and RPBE are single points on those structures. optB88-vdW is close kin to rev-vdW-DF2, so their agreement shows little, and RPBE has no dispersion, so it binds large fragments too weakly. A star marks what is adsorbed. Each fragment is alone in its cell on a clean face, where a film that grows is crowded and rough. Energies are electronic, with no zero-point energy unless they say so. The slab is Cu64, with its lowest 32 atoms held, in a cell of 0.90 nm² by 22.5 Å, with a dipole correction. Its k-mesh is 2×2 shifted for structures and 4×4 shifted for energies, which are extrapolated from a Gaussian smearing of 0.2 eV. Each energy had a search for lower electronic states. rev-vdW-DF2's also tested for a magnet, and the other methods have spin only where it found one. Wavenumbers are with the slab held still, so by the reduced mass the stretch of a bond to one of its atoms is too low, by up to about half where that atom is much the lighter. Reactants and products are each at their lowest found, and apart, from runs that aren't among those timed here. Atoms count as bonded within 1.22 times the sum of their covalent radii plus 0.1 Å, and hollows of different stacking aren't told apart.", "search": "The learned potential PET-MAD began 18 scans and 40 guesses with the bonds half made, and refined the lowest, which it also tried at 24 other places. Another learned potential climbed from 32 copies of the lowest tops. DFT tried 3 of the lowest paths, and a lower one may exist. Moves between sites and conformers are taken to be faster than the step. One calculator jumped between all these structures, which is the likely cause of any warning on its trajectory's energy.", "known_errors": ["Against 15 barriers of small molecules on Ru, Rh, Ir and NiAl, derived from measurements (three are those of functionals that match molecular beams, one of them RPBE), the mean absolute error was 0.41 eV (46% of the mean size) in rev-vdW-DF2, 0.50 (55%) in r²SCAN+rVV10, 0.35 (39%) in optB88-vdW and 0.16 (18%) in RPBE. On average rev-vdW-DF2 put the 7 from the gas 0.56 eV (77%) too low, the 5 splittings on the surface 0.29 eV (31%) too low and the 3 recombinations 0.28 eV (22%) too high. In rev-vdW-DF2, 29 differences between them of over 0.2 eV (0.87 on average) were 58% off, and 86% had the right sign. So rev-vdW-DF2 missed our pass mark (0.2 eV and 25%, with differences under 50% off and 85% right in sign). RPBE met it. Trends between faces are barely tested. No measured case had a halogen, a precursor or a large ligand, or was on Mo or a silicide.", "A random 162 steps were searched again on PET-MAD alone, about three times as hard and from another seed. In rev-vdW-DF2 its top was over 0.1 eV lower (about 14% of a typical barrier) in 24, and that much higher in 11. Only 10 of the lower ones were converged saddles that lead to the products, and those were at most 0.5 eV lower.", "As a test of the program alone, VASP made r²SCAN+rVV10 single points on the same structures for 1099 steps of smaller fragments without spin. Its barriers differed from our DFT code's by a mean 0.004 eV (0.6% of their mean size), and by at most 0.03."], "outcome": "The top is a saddle that was converged on DFT's forces, with a negative curvature along its mode. DFT relaxations from its two sides gave the structures before and after it. Those could stop at 0.05 eV/Å, so either may be a shelf and no true minimum.", "top_above_the_reactants_eV": {"rev-vdW-DF2": 0.77, "r²SCAN+rVV10": 0.92, "optB88-vdW": 0.81, "RPBE": 0.81, "range": "0.15 eV, 18% of their mean size (0.15 eV without RPBE)"}, "reaction_energy_eV": {"rev-vdW-DF2": -0.34, "r²SCAN+rVV10": -0.25, "optB88-vdW": -0.33, "RPBE": -0.46, "range": "0.21 eV, 61% of their mean size (0.09 eV without RPBE)", "signs": "agree"}, "rates": {"about": "By transition-state theory, at kT/h over the highest in free energy of the top and the two sides, with no tunnelling, diffusion or count of equivalent paths. Where two fragments meet, a constant is per site, and is to be multiplied by both coverages. The adsorbate's atoms vibrate harmonically on a rigid slab, with imaginary modes and those under 50 cm⁻¹ raised to that, which understates the entropy of what is loosely bound.", "°C": [200, 300, 400], "forward": {"rev-vdW-DF2_zero_point_change_to_the_top_eV": -0.14, "rev-vdW-DF2_prefactor_over_the_top_at_300_°C_per_s": "4.0e+12", "log10_rate_constant_per_s": {"rev-vdW-DF2": [5.9, 7.1, 7.9], "r²SCAN+rVV10": [4.3, 5.8, 6.8], "optB88-vdW": [5.4, 6.7, 7.6], "RPBE": [5.5, 6.8, 7.7], "range": [1.6, 1.3, 1.1], "range_without_RPBE": [1.6, 1.3, 1.1]}}, "backward": {"rev-vdW-DF2_zero_point_change_to_the_top_eV": -0.09, "rev-vdW-DF2_prefactor_over_the_top_at_300_°C_per_s": "2.1e+11", "log10_rate_constant_per_s": {"rev-vdW-DF2": [0.5, 2.3, 3.6], "r²SCAN+rVV10": [-0.1, 1.8, 3.2], "optB88-vdW": [0.2, 2.0, 3.4], "RPBE": [-1.2, 0.9, 2.4], "range": [1.7, 1.4, 1.2], "range_without_RPBE": [0.6, 0.5, 0.4]}}}, "in_rev-vdW-DF2": {"apart": {"CCCH2O*": "C to 3 Cu; C to 1 Cu; O to 2 Cu", "O*": "O to 3 Cu", "CCCHO*": "C to 3 Cu; O to 1 Cu", "OH*": "O to 3 Cu"}, "along_the_path": {"before": {"eV_against_the_top_on_the_structures_mesh": -0.49, "parting_C3–H4_Å": 1.11, "forming_H4–O7_Å": 2.67, "bonded": "C to 3 Cu; C to 1 Cu; O to 2 Cu; O to 3 Cu"}, "top": {"eV_against_the_top_on_the_structures_mesh": 0.0, "parting_C3–H4_Å": 1.33, "forming_H4–O7_Å": 1.32, "bonded": "C to 3 Cu; C to 1 Cu; O to 2 Cu; O to 3 Cu"}, "after": {"eV_against_the_top_on_the_structures_mesh": -1.15, "parting_C3–H4_Å": 3.39, "forming_H4–O7_Å": 0.97, "bonded": "C to 3 Cu; C to 1 Cu; O to 1 Cu; O to 3 Cu"}}, "at_the_top": {"bonds_to_the_slab_Å": {"C1–Cu(s)": [2.0, 2.01, 2.05], "C2–Cu(s)": [2.2], "O6–Cu(s)": [1.98, 2.2], "O7–Cu(s)": [1.92, 1.96, 2.01]}, "own_bonds_Å": {"C1–C2": 1.28, "C2–C3": 1.41, "C3–H4": 1.33, "C3–H5": 1.1, "C3–O6": 1.4}, "bader_charge_e": -1.79, "bader_charges_e": {"C1": -0.32, "C2": -0.35, "C3": 0.47, "H4": 0.35, "H5": 0.07, "O6": -1.02, "O7": -1.0}, "work_function_eV": {"clean": 5.02, "with_it": 4.96}, "d_band_centre_of_the_bonded_atoms_when_clean_eV": -2.44, "largest_move_of_a_slab_atom_Å": 0.16, "wavenumbers_cm-1": "1341i 138 160 219 265 290 315 338 394 403 463 582 622 891 960 1006 1202 1266 1368 1804 2986", "structure_Å": "C1 0.00 0.00 1.38; C2 0.98 -0.51 2.03; C3 2.23 -0.96 2.51; H4 2.94 0.11 2.18; H5 2.35 -1.12 3.59; O6 2.88 -1.92 1.74; O7 3.60 0.81 1.28; Cu(s) -1.43 -0.71 0.16; Cu(s) -0.19 1.52 0.10; Cu(s) 1.12 -0.79 -0.15; Cu(s) 3.76 -0.79 0.08; Cu(s) 2.40 -2.96 0.12; Cu(s) 2.36 1.57 0.02; Cu(s) 5.01 1.53 0.13"}}, "run_times": ["a search for a fragment's poses with the learned potential PET-MAD (70 atoms): 466 s on 16 vCPUs (Intel Xeon).", "a search for a step's saddles with the learned potential PET-MAD (71 atoms): 581 s on 16 vCPUs (AMD EPYC).", "rev-vdW-DF2 search for a saddle and its ends in our DFT code, with the learned potential PET-MAD choosing the steps (71 atoms): 1,221 s on 16 vCPUs (Intel Xeon).", "rev-vdW-DF2 relaxation of a slab in our DFT code (64 atoms): 33 s on 16 vCPUs (AMD EPYC).", "rev-vdW-DF2 single point on a slab in our DFT code, with a search for lower electronic states, 3 runs (64 to 71 atoms): 61 to 339 s each on 16 vCPUs (AMD EPYC, Intel Xeon).", "r²SCAN+rVV10 single point on a slab in our DFT code, with a search for lower electronic states, 2 runs (64 to 71 atoms): 156 to 239 s each on 16 vCPUs (AMD EPYC).", "optB88-vdW single point on a slab in our DFT code, with a search for lower electronic states, 2 runs (64 to 71 atoms): 47 to 51 s each on 16 vCPUs (AMD EPYC).", "RPBE single point on a slab in our DFT code, with a search for lower electronic states, 2 runs (64 to 71 atoms): 42 to 69 s each on 16 vCPUs (AMD EPYC, Intel Xeon).", "searches for saddles and their ends with a learned potential, and not DFT (71 atoms): 11 s on one shared H100.", "rev-vdW-DF2 force constants of an adsorbate by finite differences in our DFT code, 2 runs (71 atoms): 266 to 921 s each on 16 vCPUs (AMD EPYC, Intel Xeon)."]}